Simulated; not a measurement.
{"reaction": "[Au(H₂O)₂]⁺ + C₃H₄N₂ ⇌ [Au(C₃H₄N₂)(H₂O)]⁺ + H₂O", "what": "Binding of C₃H₄N₂, to give Au(I) with 1 × pyrazole, at a net charge of +1", "ligand": {"name": "pyrazole", "as_a_neutral_molecule": "C₃H₄N₂", "SMILES_without_its_movable_protons,_and_with_its_donors_numbered": "c1cc[n-:1][n:2]1"}, "about": "An equilibrium in water at 25 °C and infinite dilution, of the sort that decides what wet etches, cleans and polishes dissolve and keep in solution. A complex here has one central atom, and is given in its lowest form found, with whatever number of bound waters that has. Ions and ligands are crossed to fill series, so many of these species would really precipitate, polymerise or react further, or form too slowly to be seen, and none of that is considered.", "series": ["Binding of C₃H₄N₂, to give M(I) with 1 × pyrazole, at a net charge of +1", "Binding of L, with a charge of 0, to give Au(I) with 1 × L, at a net charge of +1", "Binding of C₃H₄N₂, to give Au(I) with n × pyrazole, at a net charge of +1"], "method": {"solvent": "There are two models of the water, both inside a continuum. The fuller one gives each solute 12 explicit outer waters, beyond any that are bound to its centre. The other has no outer waters. The continuum has no hydrogen bonds, and hydrates small or highly charged ions too weakly, so without outer waters a reaction that neutralises charge is often too favourable by many powers of ten.", "structures": "The learned potential OrbMol-v2, with a cheap continuum and corrections from DFT, searched the number of bound waters, the donors, the protons' places, the shape and the conformation. The lowest forms were then relaxed in B3LYP-D4 by PySCF, in C-PCM water with SMD's radii, with def2-SVP on H to F, def2-TZVP on heavier atoms (less the main groups' f functions), and diffuse functions on N, chalcogens and halogens. They were ranked by their free energy in ωB97M-V, the main method, less 8 kJ/mol for each bound water, which is our estimate of its gain from outer waters. The lowest was given outer waters, as were any close second and any likely form with one or two more bound waters, which may last only among outer ones. The lowest of those was then taken, by that method and the potential's vibrations, or by DFT's own where those were in doubt. It's used in every method. The model with no outer waters uses the form from which that cluster was begun, which needn't be its own lowest. Except under its clusters, a species is described below as it is with no outer waters.", "outer_waters": "The learned potential searched about 250 arrangements of the outer waters on that form, and B3LYP-D4 relaxed the whole of the likeliest cluster in which the solute keeps its protons and ligands. Its vibrations are from one-sided differences of DFT's forces, less the potential's estimate of their anharmonic error. A solute X has the chemical potential of X(H₂O)₁₂, less that of (H₂O)₁₂ at a twelfth of the liquid's concentration. One minimum so stands for the liquid's many arrangements. Bound waters may come off as it relaxes, which leaves more than 12 outer ones, and those further ones are subtracted at water's own chemical potential. The solute's conformation isn't searched again among the waters, so it may keep an inner hydrogen bond that they would really open. A free ligand, or an ion with only water's ligands, usually has the mean of two or three independent searches. Any CCSD(T) value with outer waters is ωB97M-V's, plus what CCSD(T) changes in the reaction without them, in which each proton is for this counted as H₃O⁺ less H₂O. There is none if a species has another form among the waters.", "free_energies": "All methods share the terms for nuclear motion: a rigid rotor with B3LYP-D4's unscaled harmonic vibrations, from differences of its forces, with Grimme's free-rotor entropy for modes under about 100 cm⁻¹. Small imaginary wavenumbers, which waters' nearly free turns often give, count as real. The terms include the spin's multiplicity and the symmetry number, which for a complex and its clusters is that of its donors on the nearest ideal polyhedron, halved if it's chiral and its ligand isn't. A linear complex has the whole molecule's, if that is larger. Other forms, conformers and orbital degeneracy aren't counted. Solutes are at 1 mol/L, and water is the pure liquid.", "energies": "Final energies are single points by PySCF, in the def2-TZVPD basis with density fitting, in SMD's continuum of water at 25 °C, with SMD18's radii for Br and I and at least 2 Å for each metal. Elements past Kr have def2's scalar-relativistic core potentials, and there is no other relativity, no spin–orbit coupling and no counterpoise correction. The second continuum is C-PCM, with 1.2 times the van der Waals radii (1.32 Å for H, and at least 2.4 Å for metals) and no surface tensions. The values in a vacuum are on the same structures. There most ions with two or more negative charges don't bind their last electrons, which only the basis holds in. CCSD(T) is a composite estimate of its basis limit in a vacuum, with ωB97M-V's solvation energy added: Hartree–Fock in quadruple zeta, MP2's correlation extrapolated from triple and quadruple zeta (both by PySCF), and Psi4's DLPNO-CCSD(T) less its local MP2 in triple zeta, with its normal cut-offs, but for a tight one on pairs and looser ones on triples. The bases are jun-cc-pV(n+d)Z for H, B to F and Al to Cl, cc-pwCVnZ for the d block, and aug-cc-pwCVnZ less its highest diffuse shell for the heavier p block, with core potentials from Cu on. The d block's outer cores and the heavier p block's d shells are correlated, and other cores are frozen. On 14 small reactions of ours, the local approximation was 0.014 eV (0.6% of their mean size) from canonical CCSD(T) on average, and at most 0.04 eV (3%), and bound every complex a little too weakly.", "water": "With outer waters, a water molecule's chemical potential is the step from (H₂O)₁₂ to (H₂O)₁₃, by the means of about 16 searches of each. Without them, it's that of one molecule in the continuum, at 55.34 mol/L.", "properties": "Charges, spins and Wiberg's bond orders are of ωB97M-V's orbitals in SMD, in intrinsic atomic orbitals that are built on the free atoms' Hartree–Fock orbitals. The frontier levels are that calculation's too, where the lowest empty one is often a diffuse state, and the dipole is about the centre of mass.", "tests": "Of 464 species that were searched again with twice the starts, 13 came out over 14 kJ/mol lower with outer waters, which is 2.5 powers of ten in a constant, and 13 as much higher. The largest fall was 25 kJ/mol. Of 925 searches of outer waters on ions that had several, 1 ended over 25 kJ/mol above their middle one, or the lower of two. Such a stray is left out, but wouldn't be noticed in a complex with a ligand, which nearly always has only one. In 189 reactions with no outer waters, ωB97M-V/def2-QZVPPD was 2.9 kJ/mol from the main method on average (4.2% of their free energies' mean size). In 189 reactions with no outer waters, ωB97M-V by Psi4 was 0.9 kJ/mol from the main method on average (1.3% of their free energies' mean size).", "runs": "The runs below include those on rival forms, whose warnings needn't apply to the forms that are used."}, "results": [{"model": "with 12 outer waters", "equation": "[Au(H₂O)₂]⁺ + C₃H₄N₂ ⇌ [Au(C₃H₄N₂)(H₂O)]⁺ + H₂O", "known_error": "Against 553 binding constants that were measured, or follow from measured constants, ωB97M-V's values with 12 outer waters were 2.5 powers of ten off on average (50% of their mean size), with a mean error of +1.8. The other methods' average misses were: PBE0-D3(BJ) 3.3, r²SCAN-D4 2.9, CCSD(T) 2.5 (on 131). Between like-charged cases that differ only in the ion or the ligand, the 2741 changes were off by 67% of their measured mean size, and 92% of the 1754 of a power of ten or more had the right sign. Within one oxidation state, the 2708 changes were off by 67% of their measured mean size, and 92% of the 1736 of a power of ten or more had the right sign. The check of ωB97M-V, whose marks were 2 powers of ten, 50% and 85%, was missed. For the 270 with a ligand that we class, like this one, as binding by one donor, the mean error was +0.3, with a standard deviation of 1.9. For the 8 with this case's charges, the mean error was +0.3, with a standard deviation of 1.5. Too few have this ion or this ligand to give an error for those.", "scatter": "Independent searches of one solute's outer waters scatter by about 6 kJ/mol, which here is a standard deviation of about 1.3 in the value.", "log₁₀ K of binding": {"ωB97M-V": 9.5, "PBE0-D3(BJ)": 10.1, "r²SCAN-D4": 9.8, "CCSD(T)": 11.0}, "agreement": "The 4 methods agree in sign, and span 1.5, or 16% of ωB97M-V's value. They share the structures and the model of the water, whose errors aren't in that spread."}, {"model": "with no outer waters", "equation": "[Au(H₂O)₂]⁺ + C₃H₄N₂ ⇌ [Au(C₃H₄N₂)(H₂O)]⁺ + H₂O", "known_error": "Against 553 binding constants that were measured, or follow from measured constants, ωB97M-V's values with no outer waters were 9.3 powers of ten off on average (185% of their mean size), with a mean error of +9.3. The other methods' average misses were: PBE0-D3(BJ) 10.0, r²SCAN-D4 10.1, LC-ωPBE-D3(BJ) 10.4, CCSD(T) 9.1 (on 188). Between like-charged cases that differ only in the ion or the ligand, the 2741 changes were off by 121% of their measured mean size, and 93% of the 1754 of a power of ten or more had the right sign. Within one oxidation state, the 2708 changes were off by 120% of their measured mean size, and 93% of the 1736 of a power of ten or more had the right sign. The check of ωB97M-V, whose marks were 2 powers of ten, 50% and 85%, was missed. For the 270 with a ligand that we class, like this one, as binding by one donor, the mean error was +6.9, with a standard deviation of 5.1. For the 8 with this case's charges, the mean error was +3.2, with a standard deviation of 1.3. Too few have this ion or this ligand to give an error for those.", "log₁₀ K of binding": {"ωB97M-V": 10.7, "PBE0-D3(BJ)": 12.4, "r²SCAN-D4": 12.4, "LC-ωPBE-D3(BJ)": 12.2, "CCSD(T)": 12.2}, "agreement": "The 5 methods agree in sign, and span 1.7, or 16% of ωB97M-V's value. They share the structures and the model of the water, whose errors aren't in that spread.", "in_another_continuum": {"ωB97M-V in C-PCM": 12.1}}], "free_energy's_parts_kJ_per_mol": {"ωB97M-V energy in a vacuum": -128.2, "ωB97M-V SMD solvation": 53.1, "B3LYP-D4 nuclear motion, with spin and symmetry": 14.1, "total with no outer waters": -61.0, "ωB97M-V change to the model with outer waters": 6.9, "total with 12 outer waters": -54.0}, "species": [{"species": "[Au(H₂O)₂]⁺", "spin": "singlet", "coordination_number": 2, "shape": "linear", "bonds_to_the_centre": [{"donor": "H₂O", "B3LYP-D4_lengths_Å": [2.071, 2.071], "ωB97M-V_bond_orders": [0.32, 0.32]}], "ωB97M-V_charges_e": {"Au": 0.61, "H₂O, on average": 0.2}, "most_positive_proton": {"on": "O", "ωB97M-V_charge_e": 0.456, "B3LYP-D4_bond_length_Å": 0.975}, "ωB97M-V_levels_eV": {"highest filled": -10.307, "lowest empty": 0.31}, "ωB97M-V_dipole_D": 3.7, "ωB97M-V_SMD_solvation_energy_kJ_per_mol": -307.2, "CCSD_T1_diagnostic": 0.0131, "B3LYP-D4_zero_point_energy_kJ_per_mol": 132.3, "B3LYP-D4_symmetric_stretch_of_the_bonds_to_the_centre_cm⁻¹": 413, "symmetry_number": 2, "searched": {"relaxations by the learned potential": 264, "constitutions ranked by DFT": 5, "forms that DFT began to relax": 6}, "its_clusters_with_outer_waters": [{"hydrogen_bonds_given_to_the_outer_waters": 4, "hydrogen_bonds_taken_from_them": 1, "ωB97M-V_charge_on_them_e": 0.39, "B3LYP-D4_bonds_to_the_centre_Å": {"H₂O": [2.047, 2.049]}, "ωB97M-V_chemical_potential_less_that_with_no_outer_waters_kJ_per_mol": -19.6}, {"hydrogen_bonds_given_to_the_outer_waters": 4, "hydrogen_bonds_taken_from_them": 0, "ωB97M-V_charge_on_them_e": 0.42, "B3LYP-D4_bonds_to_the_centre_Å": {"H₂O": [2.046, 2.055]}, "ωB97M-V_chemical_potential_less_that_with_no_outer_waters_kJ_per_mol": -24.2}, {"hydrogen_bonds_given_to_the_outer_waters": 4, "hydrogen_bonds_taken_from_them": 0, "ωB97M-V_charge_on_them_e": 0.4, "B3LYP-D4_bonds_to_the_centre_Å": {"H₂O": [2.044, 2.048]}, "ωB97M-V_chemical_potential_less_that_with_no_outer_waters_kJ_per_mol": -22.8}]}, {"species": "C₃H₄N₂", "spin": "singlet", "the_ligands'_movable_protons_are_on": {"ring N": 1}, "most_positive_proton": {"on": "N", "ωB97M-V_charge_e": 0.366, "B3LYP-D4_bond_length_Å": 1.018}, "ωB97M-V_most_negative_donor's_charge_e": -0.34, "ωB97M-V_levels_eV": {"highest filled": -9.419, "lowest empty": 1.356}, "ωB97M-V_dipole_D": 3.29, "ωB97M-V_SMD_solvation_energy_kJ_per_mol": -28.4, "CCSD_T1_diagnostic": 0.012, "B3LYP-D4_zero_point_energy_kJ_per_mol": 186.8, "symmetry_number": 1, "searched": {"relaxations by the learned potential": 132, "constitutions ranked by DFT": 1, "forms that DFT began to relax": 1}, "its_clusters_with_outer_waters": [{"hydrogen_bonds_given_to_the_outer_waters": 1, "hydrogen_bonds_taken_from_them": 2, "ωB97M-V_charge_on_them_e": -0.06, "ωB97M-V_chemical_potential_less_that_with_no_outer_waters_kJ_per_mol": 16.0}, {"hydrogen_bonds_given_to_the_outer_waters": 1, "hydrogen_bonds_taken_from_them": 2, "ωB97M-V_charge_on_them_e": -0.07, "ωB97M-V_chemical_potential_less_that_with_no_outer_waters_kJ_per_mol": 16.1}, {"hydrogen_bonds_given_to_the_outer_waters": 1, "hydrogen_bonds_taken_from_them": 2, "ωB97M-V_charge_on_them_e": -0.06, "ωB97M-V_chemical_potential_less_that_with_no_outer_waters_kJ_per_mol": 13.5}]}, {"species": "[Au(C₃H₄N₂)(H₂O)]⁺", "spin": "singlet", "coordination_number": 2, "shape": "linear", "opposite_each_other": ["H₂O and ring N of C₃H₄N₂"], "bonds_to_the_centre": [{"donor": "ring N of C₃H₄N₂", "B3LYP-D4_lengths_Å": [2.007], "ωB97M-V_bond_orders": [0.46]}, {"donor": "H₂O", "B3LYP-D4_lengths_Å": [2.082], "ωB97M-V_bond_orders": [0.28]}], "ωB97M-V_charges_e": {"Au": 0.55, "C₃H₄N₂": 0.27, "H₂O": 0.18}, "the_ligands'_movable_protons_are_on": {"ring N": 1}, "most_positive_proton": {"on": "O", "ωB97M-V_charge_e": 0.455, "B3LYP-D4_bond_length_Å": 0.974}, "ωB97M-V_levels_eV": {"highest filled": -9.859, "lowest empty": 0.656}, "ωB97M-V_dipole_D": 3.94, "ωB97M-V_SMD_solvation_energy_kJ_per_mol": -251.7, "CCSD_T1_diagnostic": 0.0136, "B3LYP-D4_zero_point_energy_kJ_per_mol": 259.1, "symmetry_number": 1, "searched": {"relaxations by the learned potential": 176, "constitutions ranked by DFT": 6, "forms that DFT began to relax": 8}, "B3LYP-D4_harmonic_wavenumbers_cm⁻¹": "81 97 98 186 242 270 436 566 576 623 664 754 778 896 918 940 967 1057 1083 1143 1213 1297 1400 1449 1526 1566 1586 3268 3276 3286 3596 3710 3778", "B3LYP-D4_atoms_Å": "Au 0.000 0.000 0.000; C 1.724 1.713 3.366; C 2.501 2.379 2.425; C 2.049 1.916 1.180; N 1.059 1.025 1.362; N 0.875 0.915 2.693; H 1.710 1.748 4.454; H 3.290 3.102 2.612; H 2.378 2.171 0.176; O -1.059 -1.032 -1.466; H 0.166 0.286 3.068; H -0.919 -1.995 -1.433; H -2.022 -0.899 -1.410", "its_clusters_with_outer_waters": [{"hydrogen_bonds_given_to_the_outer_waters": 3, "hydrogen_bonds_taken_from_them": 1, "ωB97M-V_charge_on_them_e": 0.26, "B3LYP-D4_bonds_to_the_centre_Å": {"ring N of C₃H₄N₂": [2.011], "H₂O": [2.059]}, "ωB97M-V_chemical_potential_less_that_with_no_outer_waters_kJ_per_mol": -9.1}], "the_first_cluster's_B3LYP-D4_atoms_Å": "Au 0.000 0.000 0.000; C 2.085 0.471 3.547; C 2.992 1.161 2.747; C 2.442 1.123 1.458; N 1.279 0.450 1.486; N 1.076 0.060 2.759; H 2.085 0.246 4.612; H 3.923 1.630 3.055; H 2.815 1.535 0.523; O -1.315 -0.452 -1.518; H 0.215 -0.470 3.010; H -1.017 -1.276 -2.010; H -2.215 -0.698 -1.112; O -5.049 -2.681 -2.078; H -5.962 -2.451 -2.306; H -5.088 -3.591 -1.675; O -0.167 -3.734 -0.298; H 0.632 -3.239 -0.057; H -0.383 -3.425 -1.208; O -3.546 -1.139 -0.415; H -4.026 -0.410 0.058; H -4.186 -1.619 -0.996; O -2.544 0.378 -3.996; H -3.290 0.983 -3.866; H -2.096 0.340 -3.128; O -4.620 0.854 1.061; H -4.817 1.666 0.571; H -3.815 1.064 1.601; O -5.084 -5.126 -0.940; H -4.647 -5.093 -0.049; H -4.574 -5.776 -1.448; O -2.221 -2.830 1.271; H -2.725 -2.221 0.675; H -1.464 -3.153 0.720; O -2.359 1.285 2.542; H -2.028 0.396 2.817; H -1.669 1.624 1.951; O -3.882 -4.983 1.504; H -3.283 -4.193 1.475; H -4.515 -4.796 2.214; O -0.788 -2.698 -2.803; H -1.647 -2.695 -3.315; H -0.079 -2.693 -3.465; O -3.127 -2.365 -4.064; H -3.839 -2.508 -3.398; H -3.028 -1.387 -4.115; O -1.353 -1.199 3.222; H -1.583 -1.582 4.081; H -1.662 -1.847 2.530"}], "run_times": ["a search by a learned potential (OrbMol-v2, with a cheap continuum), with single points by B3LYP-D4 in C-PCM water in PySCF, 3 runs (3 to 9 atoms): 18 to 88 s each on 8 vCPUs (AMD EPYC).", "relaxation of the likeliest forms by B3LYP-D4 in C-PCM water, in PySCF, 4 runs (3 to 10 atoms): 17 to 96 s each on 4 vCPUs (AMD EPYC).", "a search by a learned potential (OrbMol-v2, with a cheap continuum), with single points and forces by B3LYP-D4 in C-PCM water in PySCF, 2 runs (10 to 16 atoms): 76 to 195 s each on 8 vCPUs (AMD EPYC).", "vibrations by B3LYP-D4 in C-PCM water, in PySCF, 4 runs (3 to 13 atoms): 5 to 317 s each on 4 vCPUs (AMD EPYC, Intel Xeon).", "def2-TZVPD single points in PySCF, in four functionals in SMD water, and in ωB97M-V also in C-PCM and a vacuum, 6 runs (3 to 13 atoms): 11 to 219 s each on 4 vCPUs (AMD EPYC, Intel Xeon).", "a search for forms with more bound waters by a learned potential (OrbMol-v2, with a cheap continuum), with single points by B3LYP-D4 in C-PCM water in PySCF, 2 runs (10 to 16 atoms): 23 to 43 s each on 8 vCPUs (AMD EPYC, Intel Xeon).", "a search of outer waters by a learned potential (OrbMol-v2, with a cheap continuum), 7 runs (43 to 49 atoms): 537 to 1,319 s each on 32 vCPUs (AMD EPYC).", "relaxation with outer waters by B3LYP-D4 in C-PCM water, in PySCF, 7 runs (43 to 49 atoms): 338 to 615 s each on 16 vCPUs (AMD EPYC, Intel Xeon).", "vibrations with outer waters by B3LYP-D4 in C-PCM water, in PySCF, 8 runs (43 to 49 atoms): 1,168 to 1,514 s each on 32 vCPUs (AMD EPYC, Intel Xeon).", "def2-TZVPD single points in PySCF, in three functionals in SMD water, 3 runs (43 atoms): 1,108 to 1,358 s each on 8 vCPUs (AMD EPYC, Intel Xeon).", "def2-TZVPD single points in PySCF, in three functionals in SMD water, 4 runs (45 to 49 atoms): 629 to 1,079 s each on 16 vCPUs (AMD EPYC, Intel Xeon).", "relaxation of the likeliest forms by B3LYP-D4 in C-PCM water, in PySCF (16 atoms): 284 s on 8 vCPUs (AMD EPYC)."]}